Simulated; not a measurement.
{"formula": "Ti2Zn3Ga3", "space_group": "Pmmm", "property": "relaxed structure and formation energy", "method": {"name": "r²SCAN", "program": "dft", "known_error": "On alloys and other crystals with few anions or none in our tests, it missed measured formation enthalpies by 0.05 eV per atom and volumes by 1.5% on average. Its competing phases and elements may have used any of our builds. Put on one zero, their energies agreed within 0.13 meV per atom in nine of ten, but about one magnetic run in fifty ended in another state."}, "notes": ["A learned potential took the relaxation's first steps, and DFT finished it. No distortion of lower symmetry was looked for, except any that an order of spins or orbitals brings, so the crystal may be unstable against one.", "The hull is built from a list of measured and predicted phases of these elements, in the same method. Most of those were relaxed by a learned potential and then loosely by DFT, which in a few left the potential's cell as it was.", "In our tests the cohesive energies of 22 transition metals missed by 0.4 eV per atom on average, and a compound carries its elements' errors in proportion.", "The states at the Fermi level are averaged over about 0.1 eV.", "A label such as Zn1 counts that element's sites, in the structure's order.", "The formation energy is relative to ω-Ti (lower in r²SCAN than its usual form), hcp Zn and α-Ga.", "Our list of phases has no other structure of this formula, so none was compared."], "structure": {"cell": {"a": 3.844, "b": 3.89, "c": 7.884}, "sites": [["Ti", "2q", 0, 0, 0.2551], ["Zn", "1b", 0.5, 0, 0], ["Zn", "1e", 0, 0.5, 0], ["Zn", "1g", 0, 0.5, 0.5], ["Ga", "1d", 0.5, 0, 0.5], ["Ga", "2t", 0.5, 0.5, 0.2427]], "relaxed_in": "r²SCAN", "before_relaxation": {"source": "a calculated one from the Alexandria database", "space_group": "Pmmm", "cell": {"a": 3.885, "b": 3.918, "c": 7.978}, "sites": [["Ti", "2q", 0, 0, 0.2549], ["Zn", "1b", 0.5, 0, 0], ["Zn", "1e", 0, 0.5, 0], ["Zn", "1g", 0, 0.5, 0.5], ["Ga", "1d", 0.5, 0, 0.5], ["Ga", "2t", 0.5, 0.5, 0.243]]}}, "values": {"formation_energy_eV_per_atom": -0.407, "energy_above_hull_meV_per_atom": 0, "cohesive_energy_eV_per_atom": 3.19, "band_gap_eV": 0.0, "states_at_fermi_level_per_eV_per_atom": 0.29, "unenhanced_sommerfeld_coefficient_mJ_per_K2_per_mol_of_atoms": 0.68, "density_g_per_cm3": 7.06, "volume_Å3_per_atom": 14.74, "magnetic_order": "none", "dimensions_of_bonding": 3, "is_polar": false, "nearest_neighbours_Å": {"Zn–Ga": 2.71, "Ti–Ga": 2.72}, "neighbours": {"Ti": "6 Ga (2 at 2.72 and 4 at 2.74 Å) and 6 Zn (2 at 2.74, 2 at 2.78 and 2 at 2.80 Å) [cuboctahedron]", "Zn1": "4 Ga at 2.73 Å, 4 Zn at 2.73 Å and 4 Ti at 2.78 Å [cuboctahedron]", "Zn2": "4 Ga at 2.71 Å, 4 Zn at 2.73 Å and 4 Ti at 2.80 Å [cuboctahedron]", "Zn3": "8 Ga (4 at 2.73 and 4 at 2.79 Å) and 4 Ti at 2.74 Å [cuboctahedron]", "Ga1": "4 Ti at 2.72 Å, 4 Zn at 2.73 Å and 4 Ga at 2.81 Å [cuboctahedron]", "Ga2": "6 Zn (2 at 2.71, 2 at 2.73 and 2 at 2.79 Å), 4 Ti at 2.74 Å and 2 Ga at 2.81 Å [cuboctahedron]"}, "shortest_distances_of_other_pairs_Å": {"Ti–Ti": 3.84}, "lowest_mixture_of_other_formulas": [{"formula": "TiZnGa2", "space_group": "P4/mmm", "share_of_atoms": 0.5, "formation_energy_eV_per_atom": -0.412, "structure_is_from": "the Materials Project"}, {"formula": "TiZn2Ga", "space_group": "P4/mmm", "share_of_atoms": 0.5, "formation_energy_eV_per_atom": -0.374, "structure_is_by_analogy": true}], "energy_above_that_mixture_meV_per_atom": -14}, "notes_on_the_results": {"notes": ["The relaxed crystal is itself among the listed phases, one built by analogy with a form of Zr₂Zn₃Ga₃.", "No lower state came from starting with parallel or opposed spins."]}, "run_times": {"relaxation_and_ground_state": ["The learned potential PET-MAD, first guess at the structure, which DFT may not use (8 atoms): 9 s on 4 vCPUs (AMD EPYC).", "r²SCAN single point, 9 runs (8 atoms): from 8 s (294 k-points, light settings) to 20 s (294 k-points, spin-polarised, light settings) on 4 vCPUs (AMD EPYC), summing to 2.0 min.", "r²SCAN single point, 4 runs (16 atoms, spin-polarised, light settings): from 8 s (147 k-points) to 11 s (160 k-points) on 16 vCPUs (AMD EPYC), summing to 38 s.", "r²SCAN relaxation (8 atoms, 320 k-points, 5 steps): 7 s on 16 vCPUs (AMD EPYC).", "r²SCAN single point with band energies (8 atoms, 392 k-points, bands at 330 k-points): 7 s on 16 vCPUs (AMD EPYC).", "Together these used 22 vCPU-minutes."]}}